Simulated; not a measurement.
{"material": "amorphous Sr₀.₈Si₀.₂O₁.₂ on 4H-SiC", "family": "amorphous insulators on GaN and silicon carbide", "design": {"channel": "4H-SiC", "host": "Sr", "guest": "Si", "share": 0.2, "nitrogen": 0}, "what": "one cell of amorphous Sr₀.₈Si₀.₂O₁.₂", "formula": "Sr36O54Si9", "method": "Quenched from the melt with the learned potential PET-MAD, which also gave the vibrations, and relaxed with its cell in r²SCAN (our DFT code). The gap with vibrations is from one snapshot, so its difference from the gap at rest is noisy. A gap is at Γ. It passes over one filled level for every 20 anions, and up to as many empty ones that are spread over fewer than ten atoms. Our DFT code is version 0.2.0, and VASP is version 6.6.1, in our patched build r10. PET-MAD gives forces in two ways, as the gradient of its energy and by a quicker direct prediction, which needn't agree with it. This cell was quenched with the gradient, and the glasses in the method's own check against measurements with the direct forces. The optical permittivity is from r²SCAN in VASP.", "check_against_measurements": {"summary": "Barriers for holes were compared with 18 photoemission values from three groups, mostly of simple oxides on GaN. A change of insulator within one group's values was 0.63 eV off, against 1.03 eV for predicting no change, but among the metal oxides alone it was hardly better than predicting no change. Barriers for electrons failed the same check (1.6 eV off, no better than no change), and oxynitrides, the interface's own dipole and the other properties are unchecked.", "properties": {"barrier for holes": {"bar": "missed, with an error in a change of 0.63 eV, where 0.5 was allowed and predicting no change gives 1.03", "least_change_taken_as_resolved": "0.65 eV"}}, "failed": {"barrier for electrons": "an error in a change of 1.63 eV, against a bar of 0.50 and 1.60 for predicting no change"}}, "known_limit": "Against 12 measured cases on GaN and SiC, ten of this method's conduction edges were within about 0.8 eV, as often high as low. MgO's was about 3 eV too low, and that of an oxide of Al and Ti 1.5 eV too high. So a change in the barrier for electrons between insulators was no better than predicting none.", "caveats": ["By our own rule, a cell is partly crystallised if its cations' strongest Bragg peak is over half a perfect crystal's. Glassy ones have 0.15 to 0.4 of it, and some lie between.", "The hybrid's gaps of these glasses can miss those of real films by about 2 eV either way. Silica's is 9.9 eV against a measured 8.9 (Afanas'ev and Stesmans, 2000), and MgO's barriers on GaN are 2.3 eV for holes and 0.1 for electrons, against a measured 1.2 and 2.8 (Supardan and colleagues, 2019)."], "quench_ps": 13.8, "partly_crystallised": false, "density_g_cm3": 4.066, "optical_permittivity_zz": 2.961, "gap_ev": {"r2scan": 3.087, "hse06": 4.043, "dielectric_dependent_pbe0": 5.521, "dielectric_dependent_pbe0_with_vibrations": 5.343}, "cations": {"Si": {"anions_around": 4.0, "median_bond_angstrom": 1.636}, "Sr": {"anions_around": 5.583, "median_bond_angstrom": 2.539}}, "largest_force_left_ev_angstrom": 0.035, "structure_from_learned_potential": {"lattice_angstrom": [[12.161, 0.0, 0.0], [0.0, 12.161, 0.0], [0.0, 0.0, 12.161]], "sites_fractional": [["Sr", 0.1088, 0.1784, 0.8993], ["Sr", 0.608, 0.1018, 0.5927], ["O", 0.6954, 0.2334, 0.9302], ["Si", 0.6997, 0.3333, 0.2753], ["Si", 0.4511, 0.0304, 0.1623], ["O", 0.3871, 0.6461, 0.7117], ["Sr", 0.7996, 0.3876, 0.8384], ["Si", 0.0005, 0.7089, 0.0559], ["O", 0.0495, 0.0889, 0.0671], ["O", 0.0702, 0.5753, 0.4079], ["Sr", 0.4457, 0.5732, 0.528], ["O", 0.5519, 0.9441, 0.1816], ["Sr", 0.4651, 0.5393, 0.1519], ["Si", 0.1027, 0.9499, 0.4157], ["O", 0.802, 0.4164, 0.2949], ["O", 0.4244, 0.3801, 0.0093], ["O", 0.7331, 0.2279, 0.7157], ["Sr", 0.8657, 0.1701, 0.0373], ["O", 0.4785, 0.1409, 0.2355], ["O", 0.2102, 0.3109, 0.0355], ["Sr", 0.4118, 0.0585, 0.8461], ["Sr", 0.4644, 0.8, 0.295], ["Sr", 0.0188, 0.7334, 0.5158], ["O", 0.6648, 0.7762, 0.9272], ["O", 0.837, 0.4592, 0.6459], ["O", 0.5583, 0.9514, 0.4481], ["O", 0.4313, 0.1695, 0.5481], ["O", 0.0831, 0.0573, 0.3358], ["Sr", 0.2027, 0.1605, 0.1852], ["O", 0.3502, 0.7056, 0.1729], ["Sr", 0.9062, 0.4743, 0.456], ["O", 0.6988, 0.5619, 0.8733], ["Si", 0.5461, 0.8492, 0.5351], ["O", 0.8993, 0.7677, 0.1221], ["Si", 0.6947, 0.6734, 0.4336], ["Sr", 0.8101, 0.8913, 0.4236], ["Sr", 0.2924, 0.8473, 0.0521], ["Sr", 0.3673, 0.0568, 0.4065], ["O", 0.8964, 0.8381, 0.7175], ["Sr", 0.4739, 0.4964, 0.8247], ["O", 0.3093, 0.888, 0.8469], ["O", 0.2008, 0.3803, 0.5994], ["Sr", 0.5564, 0.2471, 0.0705], ["Sr", 0.0722, 0.4647, 0.9647], ["Sr", 0.0099, 0.3419, 0.6745], ["Sr", 0.2943, 0.8333, 0.6367], ["O", 0.6032, 0.0741, 0.7987], ["O", 0.499, 0.4193, 0.6455], ["O", 0.327, 0.2331, 0.8696], ["O", 0.1354, 0.7366, 0.669], ["O", 0.8167, 0.9775, 0.245], ["O", 0.9944, 0.9396, 0.4949], ["O", 0.659, 0.7719, 0.5263], ["O", 0.9763, 0.6851, 0.9279], ["O", 0.4388, 0.7798, 0.4956], ["O", 0.0735, 0.1455, 0.7051], ["Sr", 0.6735, 0.3843, 0.5727], ["Si", 0.71, 0.1517, 0.8244], ["O", 0.2671, 0.2312, 0.3564], ["O", 0.0007, 0.295, 0.4693], ["Sr", 0.2008, 0.5529, 0.7119], ["O", 0.2727, 0.4431, 0.8695], ["O", 0.0257, 0.5046, 0.7827], ["O", 0.3651, 0.4959, 0.3546], ["Sr", 0.4499, 0.3153, 0.3667], ["Sr", 0.8982, 0.1684, 0.3689], ["Sr", 0.8298, 0.5955, 0.2146], ["O", 0.8295, 0.6733, 0.435], ["Sr", 0.9168, 0.0417, 0.6557], ["Sr", 0.1708, 0.6645, 0.2586], ["O", 0.1066, 0.7931, 0.0646], ["O", 0.212, 0.9679, 0.4925], ["O", 0.107, 0.8361, 0.3444], ["O", 0.8125, 0.0667, 0.8489], ["O", 0.3376, 0.9758, 0.2104], ["O", 0.5384, 0.8913, 0.6618], ["O", 0.6609, 0.2764, 0.3934], ["Sr", 0.7245, 0.8941, 0.7863], ["Sr", 0.6579, 0.077, 0.3117], ["O", 0.6389, 0.5598, 0.4676], ["O", 0.9559, 0.3059, 0.9266], ["Sr", 0.7136, 0.836, 0.1292], ["O", 0.4361, 0.0643, 0.0355], ["Sr", 0.1864, 0.416, 0.4083], ["O", 0.0264, 0.5941, 0.1225], ["Sr", 0.8768, 0.6284, 0.7594], ["Sr", 0.0672, 0.8288, 0.8231], ["Sr", 0.3553, 0.2955, 0.6736], ["Si", 0.6447, 0.6461, 0.9637], ["O", 0.7432, 0.229, 0.1982], ["O", 0.5896, 0.3847, 0.2172], ["O", 0.5099, 0.6318, 0.9618], ["O", 0.6608, 0.7259, 0.3136], ["Si", 0.3092, 0.3415, 0.9505], ["Sr", 0.1541, 0.1773, 0.5201], ["O", 0.6828, 0.6293, 0.0899], ["Sr", 0.0033, 0.9356, 0.1811], ["Sr", 0.4701, 0.7732, 0.8244], ["O", 0.7815, 0.0675, 0.4971]]}, "structure_after_r2scan": {"lattice_angstrom": [[12.566, 0.206, 0.324], [0.206, 12.338, -0.041], [0.324, -0.041, 11.262]], "sites_fractional": [["Sr", 0.1213, 0.1654, 0.8915], ["Sr", 0.6174, 0.1312, 0.5779], ["O", 0.7006, 0.219, 0.9402], ["Si", 0.6958, 0.3372, 0.2886], ["Si", 0.4745, 0.0327, 0.1481], ["O", 0.3698, 0.6407, 0.7056], ["Sr", 0.8004, 0.3777, 0.8604], ["Si", 0.9721, 0.7089, 0.0864], ["O", 0.1212, 0.0287, 0.0382], ["O", 0.0869, 0.5838, 0.4293], ["Sr", 0.4403, 0.5866, 0.5082], ["O", 0.5838, 0.9556, 0.1452], ["Sr", 0.4496, 0.5363, 0.1397], ["Si", 0.117, 0.9536, 0.4072], ["O", 0.7677, 0.4334, 0.3384], ["O", 0.405, 0.3785, 0.0067], ["O", 0.7653, 0.2041, 0.7154], ["Sr", 0.8605, 0.154, 0.0419], ["O", 0.4943, 0.1386, 0.2358], ["O", 0.2018, 0.3066, 0.054], ["Sr", 0.4204, 0.0506, 0.8087], ["Sr", 0.503, 0.7952, 0.248], ["Sr", 0.0126, 0.749, 0.5369], ["O", 0.6702, 0.7465, 0.8788], ["O", 0.8314, 0.4557, 0.6626], ["O", 0.5643, 0.967, 0.4473], ["O", 0.4212, 0.1324, 0.6007], ["O", 0.1006, 0.0643, 0.3254], ["Sr", 0.2367, 0.1445, 0.1792], ["O", 0.358, 0.7102, 0.1475], ["Sr", 0.9189, 0.4896, 0.4568], ["O", 0.7463, 0.5522, 0.955], ["Si", 0.542, 0.8637, 0.5335], ["O", 0.894, 0.7706, 0.1913], ["Si", 0.7013, 0.6879, 0.4711], ["Sr", 0.8206, 0.8774, 0.3844], ["Sr", 0.2652, 0.8686, 0.0573], ["Sr", 0.3788, 0.0465, 0.4215], ["O", 0.898, 0.8391, 0.7067], ["Sr", 0.4398, 0.4866, 0.8038], ["O", 0.3164, 0.8861, 0.851], ["O", 0.1811, 0.3741, 0.6004], ["Sr", 0.542, 0.2521, 0.0581], ["Sr", 0.0599, 0.4449, 0.9853], ["Sr", 0.0001, 0.3403, 0.6845], ["Sr", 0.2906, 0.8312, 0.6439], ["O", 0.6153, 0.0717, 0.7875], ["O", 0.4831, 0.4067, 0.6055], ["O", 0.3168, 0.2286, 0.8672], ["O", 0.1306, 0.7463, 0.6896], ["O", 0.8371, 0.0065, 0.1946], ["O", 0.9963, 0.9382, 0.4672], ["O", 0.6627, 0.8023, 0.5476], ["O", 0.9152, 0.7442, 0.9642], ["O", 0.4532, 0.7905, 0.474], ["O", 0.0566, 0.1406, 0.7008], ["Sr", 0.6773, 0.41, 0.5628], ["Si", 0.7194, 0.1336, 0.8284], ["O", 0.2863, 0.2268, 0.3674], ["O", 0.0015, 0.3035, 0.4535], ["Sr", 0.1789, 0.5562, 0.707], ["O", 0.2531, 0.4344, 0.8678], ["O", 0.0129, 0.5128, 0.8025], ["O", 0.3577, 0.4976, 0.3362], ["Sr", 0.4499, 0.3212, 0.3714], ["Sr", 0.9074, 0.1667, 0.3612], ["Sr", 0.7779, 0.5905, 0.1969], ["O", 0.8297, 0.6775, 0.484], ["Sr", 0.9092, 0.04, 0.6496], ["Sr", 0.1889, 0.668, 0.2601], ["O", 0.0917, 0.7601, 0.0785], ["O", 0.2077, 0.9733, 0.5015], ["O", 0.1438, 0.848, 0.323], ["O", 0.8045, 0.037, 0.8684], ["O", 0.3742, 0.968, 0.2084], ["O", 0.5069, 0.8909, 0.6717], ["O", 0.6434, 0.2706, 0.405], ["Sr", 0.7128, 0.8849, 0.7419], ["Sr", 0.6718, 0.0785, 0.2953], ["O", 0.6309, 0.5917, 0.5218], ["O", 0.9605, 0.2884, 0.9316], ["Sr", 0.755, 0.8632, 0.0603], ["O", 0.4433, 0.0827, 0.0228], ["Sr", 0.1836, 0.4122, 0.3967], ["O", 0.9753, 0.5809, 0.1186], ["Sr", 0.8648, 0.6338, 0.7841], ["Sr", 0.0444, 0.8451, 0.8431], ["Sr", 0.338, 0.2938, 0.6638], ["Si", 0.6478, 0.6411, 0.9653], ["O", 0.7689, 0.2456, 0.2134], ["O", 0.5958, 0.3854, 0.2139], ["O", 0.5359, 0.5896, 0.9309], ["O", 0.68, 0.7231, 0.3355], ["Si", 0.2945, 0.336, 0.9536], ["Sr", 0.1468, 0.1773, 0.514], ["O", 0.633, 0.6876, 0.1014], ["Sr", 0.0188, 0.9333, 0.1783], ["Sr", 0.4623, 0.7579, 0.8339], ["O", 0.7849, 0.0561, 0.4771]]}, "run_times": ["r²SCAN and HSE06 on the channel's crystal in our DFT code (8 atoms): 8 s on 16 vCPUs (Intel Xeon).", "melt and quench of the insulator on the channel with PET-MAD, 10 runs (279 atoms): 828 to 8,291 s each on 16 vCPUs (AMD EPYC, Intel Xeon).", "r²SCAN relaxation of the stack in our DFT code, 10 runs (375 atoms): 219 to 902 s each on 16 vCPUs (AMD EPYC, Intel Xeon).", "melt, quench and vibrations of the glass with PET-MAD, on its energy's gradient, 6 runs (99 atoms): 2,998 to 3,094 s each on 4 vCPUs (AMD EPYC).", "r²SCAN relaxation of the glass in our DFT code, 6 runs (99 atoms): 210 to 465 s each on 16 vCPUs (AMD EPYC, Intel Xeon).", "levels of the glass in our DFT code, once with HSE06 and twice with dielectric-dependent PBE0, 6 runs (99 atoms): 215 to 635 s each on 16 vCPUs (AMD EPYC, Intel Xeon)."]}